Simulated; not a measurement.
{"formula": "Ba2V3O8(OH)", "space_group": "P2_1/m", "property": "dielectric response", "method": {"name": "r²SCAN+U (U = 1 eV on V) finite displacements for the vibrations and the Born charges, by forces and Berry phases, and HSE06 perturbation theory for the electronic permittivity, at 0 K, in its magnetic order", "program": "dft", "known_error": "In our tests of this method on magnetic insulators in which HSE06 gave a value, most of them with a U, the electronic permittivity was typically 5% from the measured one (12 crystals, whose mean errors reached 10%), and the static one typically 7% (15, many measured at room temperature, whose mean errors reached 21%), but no tested crystal was molecular or hydrogen-bonded."}, "notes": ["Perturbation theory here doesn't take r²SCAN with spin, so the electronic permittivity is HSE06's, on the same structure.", "Harmonic stretches of bonds to H lie several per cent above the real ones.", "The indices and the reflectance, at normal incidence, hold well below the gap and above the vibrations, and the polarisability is by Clausius and Mossotti's relation. A single permittivity is a mean over directions, and the single index and the reflectance follow from the mean electronic permittivity. The principal indices are listed lowest first, and the birefringence is their spread.", "Tensors have x along a and y in the plane of a and b, and a Born tensor is that of the atom at its site's listed position, with a row for each direction of the field. An element's sites are numbered in the structure's order.", "The listed frequencies are harmonic, at Γ and transverse, with each degenerate set given once. Stability away from Γ wasn't calculated.", "The remaining notes are on the crystal's structure and ground state.", "In our tests on oxides, the gap in r²SCAN with a U missed measured ones by 0.5 eV on average, and was about as often too wide as too narrow.", "r²SCAN+U can choose the wrong magnetic order, or give one to a crystal that really has none."], "caution": "Some of these results are doubtful; see the notes after them.", "values": {"static_permittivity": null, "electronic_permittivity": 3.66, "ionic_permittivity": null, "refractive_index": 1.91, "principal_refractive_indices": [1.883, 1.893, 1.963], "birefringence": 0.08, "reflectance_below_the_gap": 0.098, "electronic_polarisability_Å3_per_formula_unit": 23.0, "static_permittivity_tensor": null, "electronic_permittivity_tensor": [[3.58, 0, -0.1], [0, 3.58, 0], [-0.1, 0, 3.81]], "born_charges_e": [{"site": "Ba1", "mean": 2.85, "tensor": [[2.73, 0, -0.11], [0, 2.85, 0], [0.16, 0, 2.97]]}, {"site": "Ba2", "mean": 3.04, "tensor": [[3.05, 0, -0.03], [0, 2.8, 0], [-0.24, 0, 3.27]]}, {"site": "V1", "mean": 3.55, "tensor": [[2.9, 0.14, -0.23], [-0.88, 3.69, 0.82], [-0.5, 0.42, 4.06]]}, {"site": "V2", "mean": 3.71, "tensor": [[3.37, 0, -0.42], [0, 3.66, 0], [-0.21, 0, 4.1]]}, {"site": "V3", "mean": 3.62, "tensor": [[3.83, 0, 0.14], [0, 3.34, 0], [0.07, 0, 3.71]]}, {"site": "O1", "mean": -2.09, "tensor": [[-3.05, 0, -1.11], [0, -1.51, 0], [-1.09, 0, -1.7]]}, {"site": "O2", "mean": -1.81, "tensor": [[-2.09, 0, -0.86], [0, -1.08, 0], [-1.13, 0, -2.26]]}, {"site": "O3", "mean": -1.8, "tensor": [[-2.66, 0, 1.19], [0, -0.81, 0], [0.94, 0, -1.93]]}, {"site": "O4", "mean": -1.82, "tensor": [[-1.89, 0, -0.11], [0, -2.19, 0], [0.08, 0, -1.39]]}, {"site": "O5", "mean": -1.83, "tensor": [[-2.66, 0, 1.18], [0, -0.88, 0], [1.38, 0, -1.97]]}, {"site": "O6", "mean": -2.12, "tensor": [[-1.19, 0.04, 0.43], [0.15, -2.45, -1.16], [0.45, -1.04, -2.72]]}, {"site": "O7", "mean": -1.95, "tensor": [[-1.33, 0.16, -0.04], [0.07, -2.6, 1.06], [-0.01, 1.13, -1.93]]}, {"site": "H", "mean": 0.73, "tensor": [[1.5, 0, -0.39], [0, 0.23, 0], [-0.34, 0, 0.45]]}], "infrared_active_frequencies_cm-1": [13, 78, 86, 99, 105, 113, 134, 135, 141, 152, 162, 177, 187, 216, 225, 229, 232, 249, 253, 267, 296, 323, 343, 344, 352, 368, 385, 404, 407, 415, 433, 445, 466, 561, 692, 717, 764, 831, 852, 875, 890, 894, 921, 1048, 3296], "permittivity_that_each_adds": null, "other_optical_frequencies_cm-1": [44, 76, 85, 93, 96, 118, 131, 134, 145, 150, 168, 168, 176, 186, 195, 232, 235, 271, 272, 317, 337, 361, 362, 368, 384, 391, 410, 413, 447, 471, 502, 714, 756, 812, 835, 854, 865, 874, 888, 928, 1034, 3301], "highest_polar_longitudinal_frequency_cm-1": 3323}, "structure": {"cell": {"a": 7.887, "b": 6.154, "c": 9.18, "beta": 112.9}, "sites": [["Ba", "2e", 0.2624, 0.25, 0.7546], ["Ba", "2e", 0.6778, 0.25, 0.5878], ["V", "2a", 0, 0, 0], ["V", "2e", 0.0484, 0.25, 0.3339], ["V", "2e", 0.4361, 0.25, 0.1711], ["O", "2e", 0.1934, 0.25, 0.0483], ["O", "2e", 0.2699, 0.25, 0.4577], ["O", "2e", 0.5516, 0.25, 0.0507], ["O", "2e", 0.8243, 0.25, 0.9357], ["O", "2e", 0.9228, 0.25, 0.4447], ["O", "4f", 0.0071, 0.0125, 0.2189], ["O", "4f", 0.498, 0.03, 0.2909], ["H", "2e", 0.7229, 0.25, 0.9731]], "relaxed_in": "r²SCAN+U (U = 1 eV on V)", "starting_structure": "a measured one from the Crystallography Open Database"}, "ground_state": {"method": "r²SCAN+U", "program": "dft", "energy_above_hull_meV_per_atom": 0, "magnetic_order": "antiferromagnetic"}, "notes_on_the_results": {"notes": ["The static permittivity is too unsure to count as a result. A polar vibration, at 13 cm⁻¹, is too near zero to tell whether the crystal would distort, since for such a vibration a real frequency under 22 cm⁻¹ can't be told from an imaginary one. As calculated, the static permittivity would be 39.5 along b, and from 8.82 to 12.8 in the plane of a and c, with a mean of 20.4. The polar vibrations' mean frequency, weighted by what each adds and taken over inverse squares, is only roughly 17 cm⁻¹.", "The lowest optical vibration's kinetic energy is 62% Ba and 36% O, and the highest one's 94% H.", "The structure's symmetry forbids piezoelectricity.", "For comparison, the crystal was relaxed again and calculated wholly in PBEsol, with a U of 2.4 eV on V. Its volume there is 2.2% smaller. Its gap on the k-mesh is then 1.65 eV. That gives a mean electronic permittivity of 4.24 and no firm static one, with the lowest vibration at 9i cm⁻¹. That relaxation, and any run in PBEsol with phonons or Berry phases, count in this record's times, but not in its values."]}, "run_times": {"this_property": ["r²SCAN+U finite-difference Γ-point phonons with their ground state (30 atoms, 36 k-points, spin-polarised): 40 min on 16 vCPUs (AMD EPYC).", "r²SCAN+U single point with Berry-phase polarisation, 56 runs (30 atoms, 80 k-points, spin-polarised): 36 s to 1.7 min each on 16 vCPUs (AMD EPYC), summing to 70 min.", "HSE06 single point (30 atoms, 18 k-points, spin-polarised): 12 min on 16 vCPUs (AMD EPYC).", "HSE06 DFPT permittivity and Born charges with their ground state (30 atoms, 18 k-points, further k-points of its own for the field's response, spin-polarised): 9.1 min on 32 vCPUs (AMD EPYC).", "PBEsol+U single point, 3 runs (30 atoms, spin-polarised): from 12 s (24 k-points) to 24 s (100 k-points) on 16 vCPUs (AMD EPYC), summing to 53 s.", "PBEsol+U search for the lowest filling of the orbitals (30 atoms, 9 k-points, spin-polarised, light settings): 1.9 min on 4 vCPUs (AMD EPYC).", "PBEsol+U relaxation (30 atoms, 24 k-points, spin-polarised, 7 steps): 28 s on 16 vCPUs (AMD EPYC).", "PBEsol+U single point with band energies, 2 runs (30 atoms, 100 k-points, spin-polarised): 37 s (bands at 43 k-points) and 61 s (bands at 111 k-points) on 16 vCPUs (AMD EPYC).", "PBEsol+U DFPT Γ-point phonons, permittivity and Born charges with their ground state (30 atoms, 36 k-points, further k-points of its own for the field's response, spin-polarised): 7.4 min on 16 vCPUs (AMD EPYC).", "PBEsol+U DFPT Γ-point phonons with their ground state (30 atoms, 144 k-points, spin-polarised): 26 min on 16 vCPUs (AMD EPYC).", "Together these used 47 vCPU-hours."]}}